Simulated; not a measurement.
{"formula": "HfCuSiAs", "space_group": "P4/nmm", "property": "core-level shift in X-ray photoemission", "of": {"line": "Si 2p", "reference": "silicon, in space group 227"}, "method": {"name": "r²SCAN without spin–orbit coupling, with a core electron lifted to the Fermi level on one atom in a supercell of 64 atoms, and the valence electrons relaxed (ΔSCF). Our own script subtracts the reference crystal's result", "program": "VASP 6.6.1, with our DFT code and pydefect 0.10.1 for a charged supercell's images", "known_error": "In our tests on 43 lines of metals it missed the measured shifts by 0.3 eV on average, and Pd's and Pt's in intermetallics were about 0.6 too high."}, "notes": ["The reference is counted from its valence band's top, so the shift is higher than it would be from its Fermi level, by up to its gap. The reference's hole is corrected for its periodic images, and that is subtracted with it.", "A positive shift is a higher binding energy than the reference's. The initial-state part is from the level's depth in the ground state, and the screening part is positive where the hole is screened less well than in the reference. Satellites, vibrations and surfaces are left out.", "The level's depth is from the crystal's own cell, and the screening part from two runs of the supercell with the same settings, with the hole and without. There the hole's atom is a species of its own, and the others may have softer PAW files.", "The reference was calculated at its measured structure."], "values": {"binding_energy_from_the_fermi_level_eV": 98.84, "binding_energy_shift_eV": 0.05, "initial_state_part_eV": 0.41, "screening_part_eV": -0.37, "counted_from": "the Fermi level", "reference_counted_from": "the valence band's top"}, "structure": {"origin_choice": 2, "cell": {"a": 3.622, "c": 9.675}, "sites": [["Hf", "2c", 0.25, 0.25, 0.2813], ["Cu", "2a", 0.75, 0.25, 0], ["Si", "2b", 0.75, 0.25, 0.5], ["As", "2c", 0.25, 0.25, 0.8211]], "relaxed_in": "r²SCAN", "starting_structure": "a calculated one from the Materials Project"}, "ground_state": {"method": "r²SCAN", "program": "our DFT code", "energy_above_hull_meV_per_atom": 12, "magnetic_order": "none"}, "run_times": {"this_property": ["Our DFT code, r²SCAN DFPT permittivity and Born charges with their ground state (2 atoms, 9×9×9 k-mesh, further k-points of its own for the field's response): 3 s on 4 vCPUs (AMD EPYC).", "pydefect, image-charge correction: 2 s on 4 vCPUs (AMD EPYC).", "Its runs, timed or not, include those on its reference."]}}